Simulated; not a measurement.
{"formula": "Ta9O21(AsO4)", "space_group": "I-4", "property": "band gap under pressure", "method": {"name": "r²SCAN, from cells of slightly less and more volume with the shape and atoms relaxed, at 0 K", "program": "dft", "known_error": "In our tests of r²SCAN on nine mostly stiff crystals without moments, the gap's dE/d ln V was on average 1.0 eV from the measured one and its dE/dP 7 meV per GPa, though a soft crystal's error per GPa can be many times that."}, "notes": ["The slopes leave out spin–orbit coupling, which can change them.", "The remaining notes are on the crystal's structure and ground state.", "In a wide-gap oxide of Ti, V, Nb, Ta, Mo or W, the gap in r²SCAN is typically 0 to 15% below the measured edge of absorption, by our tests."], "structure": {"cell": {"a": 15.696, "c": 3.829}, "sites": [["Ta", "2a", 0, 0, 0], ["Ta", "8g", 0.1043, 0.22, 0.9957], ["Ta", "8g", 0.1174, 0.6752, 0.9991], ["As", "2c", 0, 0.5, 0.25], ["O", "2b", 0, 0, 0.5], ["O", "8g", 0.0106, 0.7205, 0.9954], ["O", "8g", 0.052, 0.1159, 0.9986], ["O", "8g", 0.0536, 0.427, 0.4857], ["O", "8g", 0.1133, 0.2524, 0.4947], ["O", "8g", 0.1468, 0.6579, 0.5061], ["O", "8g", 0.1758, 0.7825, 0.0113]], "relaxed_in": "r²SCAN", "starting_structure": "a guess, made by putting other elements into another crystal's structure, and relaxing or resizing it with learned potentials"}, "values": {"gap_slope_with_pressure_meV_per_GPa": 21.3, "gap_slope_with_log_volume_eV": -4.03, "least_direct_gap_slope_with_log_volume_eV": -2.99, "hydrostatic_bulk_modulus_GPa": 190}, "ground_state": {"method": "r²SCAN", "program": "dft", "energy_above_hull_meV_per_atom": 0, "band_gap_eV": 3.32, "band_gap_with_spin_orbit_eV": 3.29, "magnetic_order": "none"}, "notes_on_the_results": {"notes": ["With 2% less and more volume (steps of 0.02 in ln V), and the shape and atoms relaxed, the pressure changes by +3.91 and −3.68 GPa, which is a bulk modulus of 190 GPa. Each 1% of volume changes a by 0.37% and c by 0.26%.", "The r²SCAN gap changes by +86 meV when squeezed and by −75 meV when stretched, so dE/d ln V is −4.03 eV and dE/dP is 21.3 meV per GPa.", "The least direct gap changes by +64 meV when squeezed and by −56 meV when stretched, so its dE/d ln V is −2.99 eV and its dE/dP is 15.8 meV per GPa."]}, "run_times": {"this_property": ["r²SCAN relaxation in a fixed cell, 5 runs (35 atoms, 80 k-points): from 48 s (4 steps) to 1.9 min (7 steps) on 16 vCPUs (Intel Xeon), summing to 6.2 min.", "r²SCAN single point with band energies, 3 runs (35 atoms, 24 k-points, bands at 19 k-points): 12 to 24 s each on 16 vCPUs (Intel Xeon), summing to 54 s.", "Together these used 1.9 vCPU-hours."]}}